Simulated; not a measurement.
{"material": "amorphous Al₀.₉Y₀.₁O₀.₉₁N₀.₃₉ on 4H-SiC", "family": "amorphous insulators on GaN and silicon carbide", "design": {"channel": "4H-SiC", "host": "Al", "guest": "Y", "share": 0.1, "nitrogen": 0.3}, "what": "one periodic stack of amorphous Al₀.₉Y₀.₁O₀.₉₁N₀.₃₉ and 4H-SiC(0001), with two interfaces", "formula": "Al46Y5C120H24N23O54Si120", "method": "Quenched from the melt with the learned potential PET-MAD, and partly relaxed in r²SCAN with the channel's inner planes held. The barriers use this stack's line-up, HSE06 edges for the channel, and dielectric-dependent PBE0 edges for the vibrating glass. The channel is two mirrored halves, whose backs are capped with hydrogen and face each other across a gap.", "check_against_measurements": {"summary": "Barriers for holes were compared with 18 photoemission values from three groups, mostly of simple oxides on GaN. A change of insulator within one group's values was 0.63 eV off, against 1.03 eV for predicting no change, but among the metal oxides alone it was hardly better than predicting no change. Barriers for electrons failed the same check (1.6 eV off, no better than no change), and oxynitrides, the interface's own dipole and the other properties are unchecked.", "properties": {"barrier for holes": {"bar": "missed, with an error in a change of 0.63 eV, where 0.5 was allowed and predicting no change gives 1.03", "least_change_taken_as_resolved": "0.65 eV"}}, "failed": {"barrier for electrons": "an error in a change of 1.63 eV, against a bar of 0.50 and 1.60 for predicting no change"}}, "known_limit": "Against 12 measured cases on GaN and SiC, ten of this method's conduction edges were within about 0.8 eV, as often high as low. MgO's was about 3 eV too low, and that of an oxide of Al and Ti 1.5 eV too high. So a change in the barrier for electrons between insulators was no better than predicting none.", "caveats": ["By our own rule, a cell is partly crystallised if its cations' strongest Bragg peak is over half a perfect crystal's. Glassy ones have 0.15 to 0.4 of it, and some lie between.", "The hybrid's gaps of these glasses can miss those of real films by about 2 eV either way. Silica's is 9.9 eV against a measured 8.9 (Afanas'ev and Stesmans, 2000), and MgO's barriers on GaN are 2.3 eV for holes and 0.1 for electrons, against a measured 1.2 and 2.8 (Supardan and colleagues, 2019)."], "against_photoemission": "This very pair wasn't compared. In the check's Al₂O₃ on 4H-SiC, the insulator's conduction edge over the channel's valence edge is 0.82 eV below one group's measured value, and the barrier for holes is 0.71 eV above one group's measured value. Nitrogen moves the valence edge, and this design may miss by another amount.", "quench_ps": 13.8, "partly_crystallised": false, "strongest_bragg_peak_of_the_cations": 0.265, "barriers_ev": {"electrons": 0.625, "holes": 1.486}, "r2scan_gap_at_one_k_point_ev": 2.818, "largest_force_left_ev_angstrom": 0.083, "structure_from_learned_potential": {"lattice_angstrom": [[9.228, 5.328, 0.0], [-9.228, 5.328, 0.0], [0.0, 0.0, 44.487]], "sites_fractional": [["Si", 0.9945, 0.5018, 0.6168], ["Si", 0.1642, 0.8371, 0.6146], ["Si", 0.9976, 0.0038, 0.6124], ["Si", 0.1634, 0.3366, 0.6153], ["Si", 0.3297, 0.6685, 0.6165], ["Si", 0.3308, 0.1711, 0.6157], ["Si", 0.498, 0.5006, 0.6144], ["Si", 0.6639, 0.8336, 0.6161], ["Si", 0.4947, 0.9972, 0.6186], ["Si", 0.6657, 0.3385, 0.6166], ["Si", 0.8366, 0.6735, 0.6167], ["Si", 0.835, 0.1753, 0.6176], ["C", 0.1632, 0.6676, 0.6021], ["C", 0.3343, 0.0047, 0.6024], ["C", 0.1659, 0.1714, 0.6008], ["C", 0.3314, 0.5022, 0.602], ["C", 0.4981, 0.8346, 0.6025], ["C", 0.4978, 0.3345, 0.6019], ["C", 0.6663, 0.6682, 0.6024], ["C", 0.8289, 0.0036, 0.6024], ["C", 0.6634, 0.1669, 0.6041], ["C", 0.8312, 0.5044, 0.6018], ["C", 0.9985, 0.8368, 0.6003], ["C", 0.9988, 0.3371, 0.6019], ["Si", 0.1657, 0.6664, 0.5596], ["Si", 0.3342, 0.0011, 0.5596], ["Si", 0.1669, 0.1676, 0.5587], ["Si", 0.3327, 0.5005, 0.5593], ["Si", 0.4997, 0.8339, 0.5598], ["Si", 0.4997, 0.3332, 0.5593], ["Si", 0.6669, 0.6668, 0.5595], ["Si", 0.8318, 0.0008, 0.5594], ["Si", 0.6658, 0.1661, 0.5604], ["Si", 0.8332, 0.5011, 0.5596], ["Si", 0.9996, 0.8331, 0.5587], ["Si", 0.9996, 0.3339, 0.5595], ["C", 0.1667, 0.5, 0.5454], ["C", 0.3333, 0.8333, 0.5454], ["C", 0.1667, 1.0, 0.5454], ["C", 0.3333, 0.3333, 0.5454], ["C", 0.5, 0.6667, 0.5454], ["C", 0.5, 0.1667, 0.5454], ["C", 0.6667, 0.5, 0.5454], ["C", 0.8333, 0.8333, 0.5454], ["C", 0.6667, 1.0, 0.5454], ["C", 0.8333, 0.3333, 0.5454], ["C", 0.0, 0.6667, 0.5454], ["C", 0.0, 0.1667, 0.5454], ["Si", 0.1667, 0.5, 0.5028], ["Si", 0.3333, 0.8333, 0.5028], ["Si", 0.1667, 1.0, 0.5028], ["Si", 0.3333, 0.3333, 0.5028], ["Si", 0.5, 0.6667, 0.5028], ["Si", 0.5, 0.1667, 0.5028], ["Si", 0.6667, 0.5, 0.5028], ["Si", 0.8333, 0.8333, 0.5028], ["Si", 0.6667, 1.0, 0.5028], ["Si", 0.8333, 0.3333, 0.5028], ["Si", 0.0, 0.6667, 0.5028], ["Si", 0.0, 0.1667, 0.5028], ["C", 0.1667, 0.6667, 0.4886], ["C", 0.3333, 0.0, 0.4886], ["C", 0.1667, 0.1667, 0.4886], ["C", 0.3333, 0.5, 0.4886], ["C", 0.5, 0.8333, 0.4886], ["C", 0.5, 0.3333, 0.4886], ["C", 0.6667, 0.6667, 0.4886], ["C", 0.8333, 0.0, 0.4886], ["C", 0.6667, 0.1667, 0.4886], ["C", 0.8333, 0.5, 0.4886], ["C", 0.0, 0.8333, 0.4886], ["C", 0.0, 0.3333, 0.4886], ["Si", 0.1667, 0.6667, 0.4462], ["Si", 0.3333, 0.0, 0.4462], ["Si", 0.1667, 0.1667, 0.4462], ["Si", 0.3333, 0.5, 0.4462], ["Si", 0.5, 0.8333, 0.4462], ["Si", 0.5, 0.3333, 0.4462], ["Si", 0.6667, 0.6667, 0.4462], ["Si", 0.8333, 0.0, 0.4462], ["Si", 0.6667, 0.1667, 0.4462], ["Si", 0.8333, 0.5, 0.4462], ["Si", 0.0, 0.8333, 0.4462], ["Si", 0.0, 0.3333, 0.4462], ["C", 1.0, 0.5, 0.4322], ["C", 0.1667, 0.8333, 0.4322], ["C", 0.0, 0.0, 0.4322], ["C", 0.1667, 0.3333, 0.4322], ["C", 0.3333, 0.6667, 0.4322], ["C", 0.3333, 0.1667, 0.4322], ["C", 0.5, 0.5, 0.4322], ["C", 0.6667, 0.8333, 0.4322], ["C", 0.5, 1.0, 0.4322], ["C", 0.6667, 0.3333, 0.4322], ["C", 0.8333, 0.6667, 0.4322], ["C", 0.8333, 0.1667, 0.4322], ["Si", 1.0, 0.5, 0.3896], ["Si", 0.1667, 0.8333, 0.3896], ["Si", 0.0, 0.0, 0.3896], ["Si", 0.1667, 0.3333, 0.3896], ["Si", 0.3333, 0.6667, 0.3896], ["Si", 0.3333, 0.1667, 0.3896], ["Si", 0.5, 0.5, 0.3896], ["Si", 0.6667, 0.8333, 0.3896], ["Si", 0.5, 1.0, 0.3896], ["Si", 0.6667, 0.3333, 0.3896], ["Si", 0.8333, 0.6667, 0.3896], ["Si", 0.8333, 0.1667, 0.3896], ["C", 0.1667, 0.6667, 0.3754], ["C", 0.3333, 0.0, 0.3754], ["C", 0.1667, 0.1667, 0.3754], ["C", 0.3333, 0.5, 0.3754], ["C", 0.5, 0.8333, 0.3754], ["C", 0.5, 0.3333, 0.3754], ["C", 0.6667, 0.6667, 0.3754], ["C", 0.8333, 0.0, 0.3754], ["C", 0.6667, 0.1667, 0.3754], ["C", 0.8333, 0.5, 0.3754], ["C", 0.0, 0.8333, 0.3754], ["C", 0.0, 0.3333, 0.3754], ["H", 0.1667, 0.6667, 0.3514], ["H", 0.3333, 0.0, 0.3514], ["H", 0.1667, 0.1667, 0.3514], ["H", 0.3333, 0.5, 0.3514], ["H", 0.5, 0.8333, 0.3514], ["H", 0.5, 0.3333, 0.3514], ["H", 0.6667, 0.6667, 0.3514], ["H", 0.8333, 0.0, 0.3514], ["H", 0.6667, 0.1667, 0.3514], ["H", 0.8333, 0.5, 0.3514], ["H", 0.0, 0.8333, 0.3514], ["H", 0.0, 0.3333, 0.3514], ["Si", 0.9993, 0.5052, 0.9981], ["Si", 0.1607, 0.8325, 0.9989], ["Si", 0.9951, 0.9974, 0.0005], ["Si", 0.1688, 0.3334, 0.0008], ["Si", 0.3276, 0.6621, 0.999], ["Si", 0.3247, 0.162, 0.9979], ["Si", 0.497, 0.4949, 0.9997], ["Si", 0.6654, 0.8356, 0.0003], ["Si", 0.5021, 0.0072, 0.9971], ["Si", 0.6679, 0.3343, 0.0013], ["Si", 0.8259, 0.6628, 0.0015], ["Si", 0.8409, 0.1707, 0.0008], ["C", 0.1651, 0.669, 0.0136], ["C", 0.3311, 0.9994, 0.0122], ["C", 0.162, 0.1638, 0.014], ["C", 0.334, 0.4987, 0.0141], ["C", 0.4974, 0.835, 0.0118], ["C", 0.496, 0.3288, 0.0136], ["C", 0.6601, 0.6658, 0.014], ["C", 0.8319, 0.9999, 0.0146], ["C", 0.6704, 0.1681, 0.0137], ["C", 0.8329, 0.5004, 0.015], ["C", 0.9955, 0.8323, 0.0143], ["C", 0.0041, 0.3392, 0.0138], ["Si", 0.1662, 0.6673, 0.0561], ["Si", 0.3331, 0.9998, 0.0556], ["Si", 0.166, 0.1659, 0.0566], ["Si", 0.3336, 0.4998, 0.0566], ["Si", 0.4992, 0.8339, 0.0557], ["Si", 0.4988, 0.3322, 0.0563], ["Si", 0.665, 0.6663, 0.0567], ["Si", 0.8332, 0.9999, 0.057], ["Si", 0.6672, 0.1667, 0.0564], ["Si", 0.8339, 0.5001, 0.0568], ["Si", 0.9997, 0.8333, 0.0567], ["Si", 0.0009, 0.3351, 0.0564], ["C", 0.1667, 0.5, 0.0706], ["C", 0.3333, 0.8333, 0.0706], ["C", 0.1667, 1.0, 0.0706], ["C", 0.3333, 0.3333, 0.0706], ["C", 0.5, 0.6667, 0.0706], ["C", 0.5, 0.1667, 0.0706], ["C", 0.6667, 0.5, 0.0706], ["C", 0.8333, 0.8333, 0.0706], ["C", 0.6667, 1.0, 0.0706], ["C", 0.8333, 0.3333, 0.0706], ["C", 0.0, 0.6667, 0.0706], ["C", 0.0, 0.1667, 0.0706], ["Si", 0.1667, 0.5, 0.1132], ["Si", 0.3333, 0.8333, 0.1132], ["Si", 0.1667, 1.0, 0.1132], ["Si", 0.3333, 0.3333, 0.1132], ["Si", 0.5, 0.6667, 0.1132], ["Si", 0.5, 0.1667, 0.1132], ["Si", 0.6667, 0.5, 0.1132], ["Si", 0.8333, 0.8333, 0.1132], ["Si", 0.6667, 1.0, 0.1132], ["Si", 0.8333, 0.3333, 0.1132], ["Si", 0.0, 0.6667, 0.1132], ["Si", 0.0, 0.1667, 0.1132], ["C", 0.1667, 0.6667, 0.1274], ["C", 0.3333, 0.0, 0.1274], ["C", 0.1667, 0.1667, 0.1274], ["C", 0.3333, 0.5, 0.1274], ["C", 0.5, 0.8333, 0.1274], ["C", 0.5, 0.3333, 0.1274], ["C", 0.6667, 0.6667, 0.1274], ["C", 0.8333, 0.0, 0.1274], ["C", 0.6667, 0.1667, 0.1274], ["C", 0.8333, 0.5, 0.1274], ["C", 0.0, 0.8333, 0.1274], ["C", 0.0, 0.3333, 0.1274], ["Si", 0.1667, 0.6667, 0.1698], ["Si", 0.3333, 0.0, 0.1698], ["Si", 0.1667, 0.1667, 0.1698], ["Si", 0.3333, 0.5, 0.1698], ["Si", 0.5, 0.8333, 0.1698], ["Si", 0.5, 0.3333, 0.1698], ["Si", 0.6667, 0.6667, 0.1698], ["Si", 0.8333, 0.0, 0.1698], ["Si", 0.6667, 0.1667, 0.1698], ["Si", 0.8333, 0.5, 0.1698], ["Si", 0.0, 0.8333, 0.1698], ["Si", 0.0, 0.3333, 0.1698], ["C", 1.0, 0.5, 0.1838], ["C", 0.1667, 0.8333, 0.1838], ["C", 0.0, 0.0, 0.1838], ["C", 0.1667, 0.3333, 0.1838], ["C", 0.3333, 0.6667, 0.1838], ["C", 0.3333, 0.1667, 0.1838], ["C", 0.5, 0.5, 0.1838], ["C", 0.6667, 0.8333, 0.1838], ["C", 0.5, 1.0, 0.1838], ["C", 0.6667, 0.3333, 0.1838], ["C", 0.8333, 0.6667, 0.1838], ["C", 0.8333, 0.1667, 0.1838], ["Si", 1.0, 0.5, 0.2264], ["Si", 0.1667, 0.8333, 0.2264], ["Si", 0.0, 0.0, 0.2264], ["Si", 0.1667, 0.3333, 0.2264], ["Si", 0.3333, 0.6667, 0.2264], ["Si", 0.3333, 0.1667, 0.2264], ["Si", 0.5, 0.5, 0.2264], ["Si", 0.6667, 0.8333, 0.2264], ["Si", 0.5, 1.0, 0.2264], ["Si", 0.6667, 0.3333, 0.2264], ["Si", 0.8333, 0.6667, 0.2264], ["Si", 0.8333, 0.1667, 0.2264], ["C", 0.1667, 0.6667, 0.2406], ["C", 0.3333, 0.0, 0.2406], ["C", 0.1667, 0.1667, 0.2406], ["C", 0.3333, 0.5, 0.2406], ["C", 0.5, 0.8333, 0.2406], ["C", 0.5, 0.3333, 0.2406], ["C", 0.6667, 0.6667, 0.2406], ["C", 0.8333, 0.0, 0.2406], ["C", 0.6667, 0.1667, 0.2406], ["C", 0.8333, 0.5, 0.2406], ["C", 0.0, 0.8333, 0.2406], ["C", 0.0, 0.3333, 0.2406], ["H", 0.1667, 0.6667, 0.2646], ["H", 0.3333, 0.0, 0.2646], ["H", 0.1667, 0.1667, 0.2646], ["H", 0.3333, 0.5, 0.2646], ["H", 0.5, 0.8333, 0.2646], ["H", 0.5, 0.3333, 0.2646], ["H", 0.6667, 0.6667, 0.2646], ["H", 0.8333, 0.0, 0.2646], ["H", 0.6667, 0.1667, 0.2646], ["H", 0.8333, 0.5, 0.2646], ["H", 0.0, 0.8333, 0.2646], ["H", 0.0, 0.3333, 0.2646], ["N", 0.5374, 0.1562, 0.7716], ["Al", 0.2973, 0.8039, 0.672], ["N", 0.1889, 0.3836, 0.766], ["O", 0.997, 0.2862, 0.8593], ["N", 0.6616, 0.681, 0.7606], ["N", 0.3034, 0.1532, 0.9592], ["O", 0.7495, 0.069, 0.9148], ["Al", 0.0315, 0.94, 0.7893], ["Al", 0.6546, 0.4779, 0.9426], ["N", 0.5036, 0.3004, 0.9154], ["Al", 0.2344, 0.8994, 0.8372], ["O", 0.4965, 0.473, 0.9618], ["Al", 0.1629, 0.5187, 0.9392], ["O", 0.022, 0.3677, 0.7094], ["Al", 0.583, 0.4801, 0.7636], ["O", 0.7215, 0.4424, 0.7524], ["Al", 0.6622, 0.7663, 0.852], ["N", 0.7336, 0.1535, 0.8284], ["Al", 0.8378, 0.7972, 0.7405], ["Al", 0.1545, 0.8226, 0.7406], ["Al", 0.5479, 0.6763, 0.7914], ["O", 0.1904, 0.6424, 0.9089], ["Al", 0.4519, 0.8479, 0.8438], ["Al", 0.6992, 0.0694, 0.877], ["N", 0.0246, 0.8963, 0.6981], ["Al", 0.9118, 0.6437, 0.8347], ["Y", 0.669, 0.0337, 0.6908], ["O", 0.8859, 0.0589, 0.6956], ["O", 0.2427, 0.0207, 0.7377], ["N", 0.9632, 0.8176, 0.9151], ["O", 0.7293, 0.264, 0.8811], ["Y", 0.0513, 0.1106, 0.8644], ["Al", 0.0011, 0.331, 0.7527], ["Al", 0.3245, 0.3668, 0.6761], ["N", 0.976, 0.7653, 0.7608], ["O", 0.2251, 0.0474, 0.8543], ["Al", 0.2158, 0.5971, 0.7756], ["O", 0.7933, 0.5317, 0.8057], ["Al", 0.2952, 0.3785, 0.7334], ["O", 0.1298, 0.8289, 0.9618], ["O", 0.3112, 0.1767, 0.6533], ["O", 0.8524, 0.6989, 0.6535], ["O", 0.0367, 0.3478, 0.9192], ["O", 0.9557, 0.5146, 0.8497], ["O", 0.4765, 0.9691, 0.6564], ["N", 0.7485, 0.6447, 0.8542], ["O", 0.2361, 0.2943, 0.8356], ["O", 0.9802, 0.9921, 0.9619], ["Al", 0.8913, 0.5708, 0.7695], ["Al", 0.809, 0.6697, 0.8948], ["Al", 0.0236, 0.1941, 0.9404], ["O", 0.4205, 0.3281, 0.7491], ["Al", 0.9726, 0.6681, 0.9431], ["O", 0.7066, 0.2471, 0.7061], ["Al", 0.432, 0.1182, 0.9382], ["O", 0.4883, 0.4938, 0.6521], ["Al", 0.049, 0.5456, 0.7164], ["N", 0.0257, 0.5167, 0.7585], ["O", 0.6756, 0.3461, 0.9644], ["O", 0.8504, 0.1971, 0.6545], ["O", 0.3386, 0.4728, 0.9136], ["O", 0.4733, 0.8025, 0.9193], ["O", 0.5413, 0.8758, 0.7247], ["O", 0.6682, 0.8231, 0.6536], ["O", 0.1662, 0.337, 0.653], ["Al", 0.8081, 0.3888, 0.6779], ["O", 0.2528, 0.7839, 0.7677], ["N", 0.1666, 0.849, 0.6528], ["Al", 0.5414, 0.7055, 0.731], ["O", 0.7792, 0.959, 0.8625], ["N", 0.5244, 0.035, 0.9588], ["N", 0.5263, 0.2796, 0.839], ["O", 0.8944, 0.5494, 0.7006], ["Al", 0.2786, 0.4132, 0.8042], ["Y", 0.821, 0.3137, 0.931], ["Al", 0.5801, 0.6413, 0.6788], ["O", 0.8706, 0.1773, 0.9642], ["Al", 0.6111, 0.948, 0.9398], ["O", 0.0552, 0.8093, 0.8219], ["N", 0.4094, 0.9592, 0.8181], ["O", 0.2399, 0.0995, 0.7942], ["Al", 0.0216, 0.2362, 0.6835], ["N", 0.1754, 0.7334, 0.7052], ["O", 0.943, 0.004, 0.8152], ["Al", 0.3445, 0.3307, 0.9367], ["O", 0.1776, 0.3271, 0.963], ["N", 0.7196, 0.759, 0.7053], ["O", 0.6844, 0.8534, 0.962], ["Y", 0.4794, 0.9142, 0.7713], ["O", 0.5105, 0.9714, 0.8758], ["N", 0.1867, 0.2304, 0.7042], ["Al", 0.3311, 0.8306, 0.9013], ["N", 0.4205, 0.5296, 0.7061], ["Al", 0.6248, 0.4786, 0.8273], ["Al", 0.4832, 0.6492, 0.9076], ["Al", 0.8202, 0.8142, 0.9438], ["O", 0.4833, 0.6901, 0.8673], ["O", 0.8201, 0.2074, 0.7585], ["O", 0.6659, 0.6841, 0.9143], ["Al", 0.0945, 0.0523, 0.7242], ["O", 0.2416, 0.556, 0.815], ["O", 0.9739, 0.4933, 0.6531], ["O", 0.4141, 0.67, 0.7658], ["Al", 0.5639, 0.1469, 0.8145], ["N", 0.0005, 0.5169, 0.9593], ["O", 0.309, 0.6324, 0.9635], ["Y", 0.1703, 0.5205, 0.8661], ["O", 0.9676, 0.9937, 0.7542], ["N", 0.4893, 0.4863, 0.8026], ["O", 0.3275, 0.6758, 0.653], ["Al", 0.1567, 0.0096, 0.6678], ["O", 0.668, 0.3474, 0.6526], ["O", 0.1169, 0.1352, 0.9144], ["N", 0.6039, 0.8328, 0.8167], ["O", 0.2645, 0.7742, 0.8605], ["O", 0.0028, 0.0085, 0.6493], ["N", 0.808, 0.6548, 0.9635], ["Al", 0.8591, 0.3209, 0.8488], ["Al", 0.3232, 0.1929, 0.8298], ["Al", 0.006, 0.7223, 0.6804], ["O", 0.2972, 0.9709, 0.9148], ["Al", 0.7825, 0.012, 0.8207], ["O", 0.8045, 0.5209, 0.9146], ["Al", 0.137, 0.9792, 0.9333], ["Al", 0.3666, 0.1507, 0.7633], ["Al", 0.6975, 0.2631, 0.7467], ["Al", 0.8601, 0.8893, 0.6792], ["Al", 0.5633, 0.2695, 0.8797]]}, "structure_after_r2scan": {"lattice_angstrom": [[9.228, 5.328, 0.0], [-9.228, 5.328, 0.0], [0.0, 0.0, 44.487]], "sites_fractional": [["Si", 0.9977, 0.5013, 0.6165], ["Si", 0.1662, 0.8348, 0.6148], ["Si", 0.9999, 0.0016, 0.6129], ["Si", 0.1654, 0.3341, 0.6157], ["Si", 0.3316, 0.666, 0.6164], ["Si", 0.3329, 0.169, 0.6157], ["Si", 0.4997, 0.4987, 0.6143], ["Si", 0.6657, 0.8312, 0.6165], ["Si", 0.4963, 0.995, 0.6187], ["Si", 0.6677, 0.3365, 0.6171], ["Si", 0.8383, 0.6709, 0.6167], ["Si", 0.8363, 0.1747, 0.618], ["C", 0.1656, 0.6665, 0.6019], ["C", 0.3356, 0.0028, 0.6025], ["C", 0.1673, 0.1693, 0.601], ["C", 0.3327, 0.4999, 0.6021], ["C", 0.5001, 0.8328, 0.6026], ["C", 0.4999, 0.3328, 0.602], ["C", 0.6679, 0.6665, 0.6024], ["C", 0.8311, 0.0026, 0.6031], ["C", 0.6646, 0.1653, 0.6042], ["C", 0.8328, 0.5022, 0.6019], ["C", 0.0002, 0.8349, 0.6004], ["C", 0.0009, 0.3357, 0.6022], ["Si", 0.166, 0.6662, 0.5596], ["Si", 0.3344, 0.0008, 0.5597], ["Si", 0.1671, 0.1673, 0.5589], ["Si", 0.3327, 0.5, 0.5594], ["Si", 0.5002, 0.8336, 0.5599], ["Si", 0.5001, 0.3327, 0.5594], ["Si", 0.6672, 0.6665, 0.5596], ["Si", 0.8321, 0.0007, 0.5598], ["Si", 0.666, 0.1657, 0.5605], ["Si", 0.8333, 0.5007, 0.5597], ["Si", 0.9998, 0.8328, 0.5588], ["Si", 0.0, 0.3336, 0.5597], ["C", 0.1667, 0.5, 0.5454], ["C", 0.3333, 0.8333, 0.5454], ["C", 0.1667, 1.0, 0.5454], ["C", 0.3333, 0.3333, 0.5454], ["C", 0.5, 0.6667, 0.5454], ["C", 0.5, 0.1667, 0.5454], ["C", 0.6667, 0.5, 0.5454], ["C", 0.8333, 0.8333, 0.5454], ["C", 0.6667, 1.0, 0.5454], ["C", 0.8333, 0.3333, 0.5454], ["C", 0.0, 0.6667, 0.5454], ["C", 0.0, 0.1667, 0.5454], ["Si", 0.1667, 0.5, 0.5028], ["Si", 0.3333, 0.8333, 0.5028], ["Si", 0.1667, 1.0, 0.5028], ["Si", 0.3333, 0.3333, 0.5028], ["Si", 0.5, 0.6667, 0.5028], ["Si", 0.5, 0.1667, 0.5028], ["Si", 0.6667, 0.5, 0.5028], ["Si", 0.8333, 0.8333, 0.5028], ["Si", 0.6667, 1.0, 0.5028], ["Si", 0.8333, 0.3333, 0.5028], ["Si", 0.0, 0.6667, 0.5028], ["Si", 0.0, 0.1667, 0.5028], ["C", 0.1667, 0.6667, 0.4886], ["C", 0.3333, 0.0, 0.4886], ["C", 0.1667, 0.1667, 0.4886], ["C", 0.3333, 0.5, 0.4886], ["C", 0.5, 0.8333, 0.4886], ["C", 0.5, 0.3333, 0.4886], ["C", 0.6667, 0.6667, 0.4886], ["C", 0.8333, 0.0, 0.4886], ["C", 0.6667, 0.1667, 0.4886], ["C", 0.8333, 0.5, 0.4886], ["C", 0.0, 0.8333, 0.4886], ["C", 0.0, 0.3333, 0.4886], ["Si", 0.1667, 0.6667, 0.4462], ["Si", 0.3333, 0.0, 0.4462], ["Si", 0.1667, 0.1667, 0.4462], ["Si", 0.3333, 0.5, 0.4462], ["Si", 0.5, 0.8333, 0.4462], ["Si", 0.5, 0.3333, 0.4462], ["Si", 0.6667, 0.6667, 0.4462], ["Si", 0.8333, 0.0, 0.4462], ["Si", 0.6667, 0.1667, 0.4462], ["Si", 0.8333, 0.5, 0.4462], ["Si", 0.0, 0.8333, 0.4462], ["Si", 0.0, 0.3333, 0.4462], ["C", 1.0, 0.5, 0.4322], ["C", 0.1667, 0.8333, 0.4322], ["C", 0.0, 0.0, 0.4322], ["C", 0.1667, 0.3333, 0.4322], ["C", 0.3333, 0.6667, 0.4322], ["C", 0.3333, 0.1667, 0.4322], ["C", 0.5, 0.5, 0.4322], ["C", 0.6667, 0.8333, 0.4322], ["C", 0.5, 1.0, 0.4322], ["C", 0.6667, 0.3333, 0.4322], ["C", 0.8333, 0.6667, 0.4322], ["C", 0.8333, 0.1667, 0.4322], ["Si", 1.0, 0.5, 0.3896], ["Si", 0.1667, 0.8333, 0.3896], ["Si", 0.0, 0.0, 0.3896], ["Si", 0.1667, 0.3333, 0.3896], ["Si", 0.3333, 0.6667, 0.3896], ["Si", 0.3333, 0.1667, 0.3896], ["Si", 0.5, 0.5, 0.3896], ["Si", 0.6667, 0.8333, 0.3896], ["Si", 0.5, 1.0, 0.3896], ["Si", 0.6667, 0.3333, 0.3896], ["Si", 0.8333, 0.6667, 0.3896], ["Si", 0.8333, 0.1667, 0.3896], ["C", 0.1667, 0.6667, 0.3754], ["C", 0.3333, 0.0, 0.3754], ["C", 0.1667, 0.1667, 0.3754], ["C", 0.3333, 0.5, 0.3754], ["C", 0.5, 0.8333, 0.3754], ["C", 0.5, 0.3333, 0.3754], ["C", 0.6667, 0.6667, 0.3754], ["C", 0.8333, 0.0, 0.3754], ["C", 0.6667, 0.1667, 0.3754], ["C", 0.8333, 0.5, 0.3754], ["C", 0.0, 0.8333, 0.3754], ["C", 0.0, 0.3333, 0.3754], ["H", 0.1667, 0.6667, 0.3514], ["H", 0.3333, 0.0, 0.3514], ["H", 0.1667, 0.1667, 0.3514], ["H", 0.3333, 0.5, 0.3514], ["H", 0.5, 0.8333, 0.3514], ["H", 0.5, 0.3333, 0.3514], ["H", 0.6667, 0.6667, 0.3514], ["H", 0.8333, 0.0, 0.3514], ["H", 0.6667, 0.1667, 0.3514], ["H", 0.8333, 0.5, 0.3514], ["H", 0.0, 0.8333, 0.3514], ["H", 0.0, 0.3333, 0.3514], ["Si", 0.9996, 0.5032, 0.9989], ["Si", 0.1622, 0.8311, 0.9993], ["Si", 0.9967, 0.9968, 0.0006], ["Si", 0.1703, 0.332, 0.0008], ["Si", 0.3284, 0.6599, 0.9991], ["Si", 0.3273, 0.1606, 0.9979], ["Si", 0.498, 0.4931, 0.9993], ["Si", 0.6669, 0.8333, 0.0005], ["Si", 0.5051, 0.0052, 0.997], ["Si", 0.6691, 0.3336, 0.0017], ["Si", 0.8274, 0.6619, 0.0016], ["Si", 0.8421, 0.1694, 0.0011], ["C", 0.1664, 0.6677, 0.0138], ["C", 0.3333, 0.9978, 0.0122], ["C", 0.164, 0.1629, 0.014], ["C", 0.3354, 0.4975, 0.0141], ["C", 0.4985, 0.8327, 0.0117], ["C", 0.4972, 0.3278, 0.0137], ["C", 0.6612, 0.6641, 0.014], ["C", 0.8327, 0.9984, 0.0147], ["C", 0.6715, 0.1672, 0.0138], ["C", 0.8335, 0.4995, 0.0154], ["C", 0.9971, 0.8317, 0.0144], ["C", 0.0054, 0.3378, 0.014], ["Si", 0.1665, 0.667, 0.0562], ["Si", 0.3335, 0.9995, 0.0556], ["Si", 0.1662, 0.1657, 0.0565], ["Si", 0.3339, 0.4994, 0.0565], ["Si", 0.4993, 0.8333, 0.0556], ["Si", 0.4988, 0.3319, 0.0563], ["Si", 0.6648, 0.6658, 0.0566], ["Si", 0.8333, 0.9997, 0.0569], ["Si", 0.6675, 0.1666, 0.0564], ["Si", 0.834, 0.5, 0.057], ["Si", 0.9997, 0.8332, 0.0567], ["Si", 0.0012, 0.3349, 0.0565], ["C", 0.1667, 0.5, 0.0706], ["C", 0.3333, 0.8333, 0.0706], ["C", 0.1667, 1.0, 0.0706], ["C", 0.3333, 0.3333, 0.0706], ["C", 0.5, 0.6667, 0.0706], ["C", 0.5, 0.1667, 0.0706], ["C", 0.6667, 0.5, 0.0706], ["C", 0.8333, 0.8333, 0.0706], ["C", 0.6667, 1.0, 0.0706], ["C", 0.8333, 0.3333, 0.0706], ["C", 0.0, 0.6667, 0.0706], ["C", 0.0, 0.1667, 0.0706], ["Si", 0.1667, 0.5, 0.1132], ["Si", 0.3333, 0.8333, 0.1132], ["Si", 0.1667, 1.0, 0.1132], ["Si", 0.3333, 0.3333, 0.1132], ["Si", 0.5, 0.6667, 0.1132], ["Si", 0.5, 0.1667, 0.1132], ["Si", 0.6667, 0.5, 0.1132], ["Si", 0.8333, 0.8333, 0.1132], ["Si", 0.6667, 1.0, 0.1132], ["Si", 0.8333, 0.3333, 0.1132], ["Si", 0.0, 0.6667, 0.1132], ["Si", 0.0, 0.1667, 0.1132], ["C", 0.1667, 0.6667, 0.1274], ["C", 0.3333, 0.0, 0.1274], ["C", 0.1667, 0.1667, 0.1274], ["C", 0.3333, 0.5, 0.1274], ["C", 0.5, 0.8333, 0.1274], ["C", 0.5, 0.3333, 0.1274], ["C", 0.6667, 0.6667, 0.1274], ["C", 0.8333, 0.0, 0.1274], ["C", 0.6667, 0.1667, 0.1274], ["C", 0.8333, 0.5, 0.1274], ["C", 0.0, 0.8333, 0.1274], ["C", 0.0, 0.3333, 0.1274], ["Si", 0.1667, 0.6667, 0.1698], ["Si", 0.3333, 0.0, 0.1698], ["Si", 0.1667, 0.1667, 0.1698], ["Si", 0.3333, 0.5, 0.1698], ["Si", 0.5, 0.8333, 0.1698], ["Si", 0.5, 0.3333, 0.1698], ["Si", 0.6667, 0.6667, 0.1698], ["Si", 0.8333, 0.0, 0.1698], ["Si", 0.6667, 0.1667, 0.1698], ["Si", 0.8333, 0.5, 0.1698], ["Si", 0.0, 0.8333, 0.1698], ["Si", 0.0, 0.3333, 0.1698], ["C", 1.0, 0.5, 0.1838], ["C", 0.1667, 0.8333, 0.1838], ["C", 0.0, 0.0, 0.1838], ["C", 0.1667, 0.3333, 0.1838], ["C", 0.3333, 0.6667, 0.1838], ["C", 0.3333, 0.1667, 0.1838], ["C", 0.5, 0.5, 0.1838], ["C", 0.6667, 0.8333, 0.1838], ["C", 0.5, 1.0, 0.1838], ["C", 0.6667, 0.3333, 0.1838], ["C", 0.8333, 0.6667, 0.1838], ["C", 0.8333, 0.1667, 0.1838], ["Si", 1.0, 0.5, 0.2264], ["Si", 0.1667, 0.8333, 0.2264], ["Si", 0.0, 0.0, 0.2264], ["Si", 0.1667, 0.3333, 0.2264], ["Si", 0.3333, 0.6667, 0.2264], ["Si", 0.3333, 0.1667, 0.2264], ["Si", 0.5, 0.5, 0.2264], ["Si", 0.6667, 0.8333, 0.2264], ["Si", 0.5, 1.0, 0.2264], ["Si", 0.6667, 0.3333, 0.2264], ["Si", 0.8333, 0.6667, 0.2264], ["Si", 0.8333, 0.1667, 0.2264], ["C", 0.1667, 0.6667, 0.2406], ["C", 0.3333, 0.0, 0.2406], ["C", 0.1667, 0.1667, 0.2406], ["C", 0.3333, 0.5, 0.2406], ["C", 0.5, 0.8333, 0.2406], ["C", 0.5, 0.3333, 0.2406], ["C", 0.6667, 0.6667, 0.2406], ["C", 0.8333, 0.0, 0.2406], ["C", 0.6667, 0.1667, 0.2406], ["C", 0.8333, 0.5, 0.2406], ["C", 0.0, 0.8333, 0.2406], ["C", 0.0, 0.3333, 0.2406], ["H", 0.1667, 0.6667, 0.2646], ["H", 0.3333, 0.0, 0.2646], ["H", 0.1667, 0.1667, 0.2646], ["H", 0.3333, 0.5, 0.2646], ["H", 0.5, 0.8333, 0.2646], ["H", 0.5, 0.3333, 0.2646], ["H", 0.6667, 0.6667, 0.2646], ["H", 0.8333, 0.0, 0.2646], ["H", 0.6667, 0.1667, 0.2646], ["H", 0.8333, 0.5, 0.2646], ["H", 0.0, 0.8333, 0.2646], ["H", 0.0, 0.3333, 0.2646], ["N", 0.5505, 0.1438, 0.772], ["Al", 0.3004, 0.7982, 0.6717], ["N", 0.2024, 0.3752, 0.7662], ["O", 0.0124, 0.2777, 0.8602], ["N", 0.6765, 0.6709, 0.7604], ["N", 0.3086, 0.1489, 0.9591], ["O", 0.7607, 0.0606, 0.9152], ["Al", 0.0447, 0.9291, 0.7894], ["Al", 0.657, 0.4749, 0.9424], ["N", 0.5138, 0.2937, 0.915], ["Al", 0.2491, 0.8894, 0.8372], ["O", 0.4975, 0.4689, 0.9613], ["Al", 0.1579, 0.5186, 0.9403], ["O", 0.0335, 0.3591, 0.7098], ["Al", 0.5945, 0.4694, 0.7632], ["O", 0.7334, 0.4306, 0.7535], ["Al", 0.677, 0.7599, 0.8519], ["N", 0.7489, 0.1435, 0.8299], ["Al", 0.852, 0.7868, 0.7397], ["Al", 0.1667, 0.8096, 0.7414], ["Al", 0.5648, 0.6675, 0.7914], ["O", 0.1924, 0.6384, 0.9094], ["Al", 0.4663, 0.8388, 0.8452], ["Al", 0.7145, 0.0638, 0.8768], ["N", 0.0263, 0.8849, 0.6985], ["Al", 0.926, 0.6337, 0.8354], ["Y", 0.6715, 0.0221, 0.6903], ["O", 0.8878, 0.0498, 0.6946], ["O", 0.2538, 0.008, 0.7378], ["N", 0.9688, 0.8173, 0.9156], ["O", 0.7426, 0.2581, 0.8815], ["Y", 0.0669, 0.1021, 0.8644], ["Al", 0.0153, 0.3228, 0.7529], ["Al", 0.3305, 0.3528, 0.6755], ["N", 0.9889, 0.7552, 0.7614], ["O", 0.2399, 0.0373, 0.8545], ["Al", 0.2299, 0.5853, 0.7758], ["O", 0.8084, 0.5209, 0.8066], ["Al", 0.3067, 0.3669, 0.7334], ["O", 0.1312, 0.826, 0.9622], ["O", 0.3152, 0.1733, 0.6536], ["O", 0.8556, 0.6949, 0.6537], ["O", 0.0403, 0.3477, 0.9199], ["O", 0.9707, 0.5062, 0.8508], ["O", 0.4782, 0.9654, 0.6564], ["N", 0.7603, 0.6364, 0.8543], ["O", 0.2501, 0.2827, 0.8352], ["O", 0.9841, 0.9917, 0.9619], ["Al", 0.9039, 0.5605, 0.7701], ["Al", 0.8178, 0.6667, 0.8948], ["Al", 0.0267, 0.192, 0.9405], ["O", 0.4313, 0.3152, 0.7493], ["Al", 0.9731, 0.6643, 0.9435], ["O", 0.7157, 0.2359, 0.7066], ["Al", 0.4381, 0.1144, 0.9381], ["O", 0.4908, 0.4884, 0.6518], ["Al", 0.0568, 0.5357, 0.7164], ["N", 0.0391, 0.5081, 0.7587], ["O", 0.6778, 0.3448, 0.9648], ["O", 0.851, 0.201, 0.6552], ["O", 0.3484, 0.4653, 0.9108], ["O", 0.4769, 0.7938, 0.9194], ["O", 0.5526, 0.8648, 0.725], ["O", 0.6718, 0.8188, 0.6541], ["O", 0.1695, 0.3295, 0.6536], ["Al", 0.8162, 0.3746, 0.6772], ["O", 0.2668, 0.7718, 0.768], ["N", 0.1696, 0.844, 0.6532], ["Al", 0.5544, 0.6952, 0.7312], ["O", 0.7946, 0.9512, 0.8629], ["N", 0.5307, 0.0309, 0.9586], ["N", 0.5397, 0.2692, 0.8389], ["O", 0.9007, 0.536, 0.7009], ["Al", 0.2936, 0.4042, 0.8043], ["Y", 0.8213, 0.3084, 0.9319], ["Al", 0.5866, 0.6303, 0.679], ["O", 0.8745, 0.1767, 0.9646], ["Al", 0.6153, 0.9417, 0.9393], ["O", 0.069, 0.7986, 0.8223], ["N", 0.4252, 0.9483, 0.8188], ["O", 0.2534, 0.0856, 0.7942], ["Al", 0.0293, 0.2261, 0.6842], ["N", 0.1818, 0.724, 0.7053], ["O", 0.9596, 0.9947, 0.8159], ["Al", 0.3425, 0.3214, 0.9354], ["O", 0.1807, 0.3238, 0.9631], ["N", 0.7268, 0.746, 0.7052], ["O", 0.6873, 0.8489, 0.9622], ["Y", 0.4935, 0.9019, 0.7722], ["O", 0.5252, 0.9692, 0.8764], ["N", 0.1937, 0.2166, 0.7044], ["Al", 0.3361, 0.8245, 0.9017], ["N", 0.4302, 0.5157, 0.7064], ["Al", 0.6384, 0.4682, 0.8272], ["Al", 0.4909, 0.6438, 0.907], ["Al", 0.8248, 0.8131, 0.9437], ["O", 0.4971, 0.6896, 0.8669], ["O", 0.8349, 0.2004, 0.7594], ["O", 0.6725, 0.679, 0.9141], ["Al", 0.106, 0.0395, 0.725], ["O", 0.256, 0.5456, 0.8156], ["O", 0.9817, 0.4974, 0.6529], ["O", 0.4287, 0.659, 0.7663], ["Al", 0.579, 0.1361, 0.815], ["N", 0.9987, 0.514, 0.9602], ["O", 0.3073, 0.6276, 0.9637], ["Y", 0.1839, 0.5106, 0.8678], ["O", 0.9796, 0.9835, 0.7547], ["N", 0.504, 0.4769, 0.8026], ["O", 0.3292, 0.6704, 0.6528], ["Al", 0.1601, 0.0037, 0.6685], ["O", 0.6734, 0.3447, 0.6533], ["O", 0.1319, 0.1403, 0.9153], ["N", 0.6225, 0.8252, 0.8165], ["O", 0.2788, 0.7665, 0.8613], ["O", 0.008, 0.0038, 0.6498], ["N", 0.8103, 0.6532, 0.9636], ["Al", 0.8749, 0.3133, 0.8496], ["Al", 0.3364, 0.1809, 0.8295], ["Al", 0.0089, 0.7095, 0.68], ["O", 0.3028, 0.9649, 0.9153], ["Al", 0.7994, 0.004, 0.8209], ["O", 0.8133, 0.5202, 0.9154], ["Al", 0.1442, 0.9763, 0.9342], ["Al", 0.3797, 0.1379, 0.7632], ["Al", 0.7102, 0.252, 0.7471], ["Al", 0.8632, 0.8787, 0.6789], ["Al", 0.5717, 0.2555, 0.8796]]}, "definitions": "The barrier for holes is the channel's valence edge less the insulator's, and that for electrons is the insulator's conduction edge less the channel's. By our own rule, the glass's valence edge passes over one filled level for every 20 anions, which in oxides usually puts it 0.2 to 0.7 eV under the highest, and with nitrogen can put it further. Its conduction edge passes over up to as many empty levels that are spread over fewer than ten atoms.", "run_times": ["r²SCAN and HSE06 on the channel's crystal (8 atoms): 8 s on 16 vCPUs (Intel Xeon).", "melt, quench and vibrations of the glass with PET-MAD, 6 runs (129 atoms): 2,874 to 3,002 s each on 4 vCPUs (AMD EPYC).", "r²SCAN relaxation of the glass in the DFT code, 6 runs (129 atoms): 122 to 283 s each on 16 vCPUs (AMD EPYC).", "levels of the glass in the DFT code, once with HSE06 and twice with dielectric-dependent PBE0, 6 runs (129 atoms): 175 to 355 s each on 16 vCPUs (AMD EPYC).", "melt and quench of the insulator on the channel with PET-MAD, 10 runs (296 atoms): 1,371 to 2,612 s each on 16 vCPUs (AMD EPYC).", "r²SCAN relaxation of the stack in the DFT code, 10 runs (392 atoms): 145 to 282 s each on 16 vCPUs (AMD EPYC)."]}